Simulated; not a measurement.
{"formula": "Ir", "space_group": "Fm-3m", "property": "the elastic constants, and the bulk, shear and Young's moduli", "method": {"name": "small strains, starting from the crystal as relaxed in optB88-vdW", "program": "VASP 6.6.1", "run_in": "optB88-vdW", "as_run": ["VASP strained the relaxed crystal, in optB88-vdW."], "in_general": "The cell is strained slightly along each independent direction, its atoms are relaxed, and the elastic constants are read from the stresses, in the ground state's own method and magnetic order. The moduli are Hill's means for a dense polycrystal at 0 K. They say how a perfect crystal gives at first, and nothing of when it yields or breaks. Our DFT code, VASP or ABINIT gives the forces and stresses, and our own scripts fit the constants to them. Outside our DFT code they also relax the atoms, and they correct VASP's stress for its cutoff."}, "notes": ["VASP strained the relaxed crystal, in optB88-vdW."], "structure": {"cell": {"a": 3.88}, "sites": [["Ir", "4a", 0, 0, 0]], "relaxed_in": "optB88-vdW", "starting_structure": "a measured one from the Crystallography Open Database"}, "values": {"bulk_modulus_in_GPa": 343, "shear_modulus_in_GPa": 211, "Young's_modulus_in_GPa": 525}, "notes_on_the_results": {"notes": ["Elastic constants in GPa (atoms relaxed under strains of about 2%): C₁₁ = 569, C₁₂ = 230, C₄₄ = 244.", "A polycrystal, by Hill's mean: bulk modulus 343 GPa, shear modulus 211 GPa, Young's modulus 525 GPa, Poisson's ratio 0.24."]}, "run_times": {"this_calculation": ["The learned potential PET-OMat, finite-difference Hessian to precondition DFT's relaxation, 2 runs (1 atom): 1 s each on 4 vCPUs (AMD EPYC).", "VASP, optB88-vdW relaxation in a fixed cell for the elastic constants, 2 runs (1 atom, 30×30×30 k-mesh, 1 step): 93 to 96 s each on 16 vCPUs (AMD EPYC).", "Together these used 51 vCPU-minutes."]}}